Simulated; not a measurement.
{"formula": "K2PuTa2O7", "space_group": "I4/mmm", "property": "magnetic ground state among collinear orders", "method": {"name": "r²SCAN", "program": "dft", "known_error": "On compounds of Ce, Yb and the actinides in our tests, it told rightly whether a magnet has a net moment or is an antiferromagnet in 29 of 41, and gave moments to 30 of 43 that have no magnetic order."}, "notes": ["The moments are spins alone, and a site's is that within a sphere whose radius is about 0.4 of its atom's shortest bond.", "The values with spin–orbit coupling rest on a further run, with no atom moved and the spins started along c. All the others leave it out. A small change in an actinide's spin doesn't show that the coupling matters little.", "A partly filled 5f shell has several states in r²SCAN, and a calculation can end in one that is up to 0.1 eV per atom above the lowest, with another gap and another ranking of the magnetic orders.", "The moments on plutonium are the spins alone, without the orbital moment, which opposes the spin and is usually as large or larger. The real moments on plutonium, and their order, may be quite different, or they may vanish. With five 5f electrons plutonium's real moment is about 1 μB at most, and with six it is zero, so a larger spin here doesn't mean a larger real moment.", "r²SCAN puts the filled 5f levels of plutonium too high and the empty ones too low, which can close a gap.", "Without a U, r²SCAN can turn an insulating oxide or halide with moments into a metal.", "r²SCAN can give a metal moments that are too large, or that the real one lacks, and can choose the wrong order."], "caution": "Some of these results are doubtful; see the notes after them.", "structure": {"cell": {"a": 3.989, "c": 21.667}, "sites": [["K", "4e", 0, 0, 0.1928], ["Pu", "2a", 0, 0, 0], ["Ta", "4e", 0, 0, 0.4037], ["O", "2b", 0, 0, 0.5], ["O", "4e", 0, 0, 0.3181], ["O", "8g", 0, 0.5, 0.0841]], "relaxed_in": "r²SCAN", "starting_structure": "a calculated one from the Alexandria database"}, "values": {"magnetic_order": "antiferromagnetic", "kind_of_order_is_decided_in_this_method": true, "net_moment_μB_per_formula_unit": 0.0, "site_moments_μB": {"Pu": [5.01, -5.01]}, "with_spin_orbit": {"sizes_of_spin_moments_μB": {"Pu": 4.84}}, "without_it_on_the_same_k_points": {"sizes_of_spin_moments_μB": {"Pu": 5.01}}, "list_of_orders": [{"order": "the ground state's order (spins opposed in all of the Pu–Pu pairs at 3.99 Å, none at 5.64 Å and half at 11.20 Å)", "energy_meV_per_magnetic_atom": -3.5}, {"order": "parallel spins", "energy_meV_per_magnetic_atom": 0}, {"order": "spins opposed in none of the Pu–Pu pairs at 3.99 Å, none at 5.64 Å and all at 11.20 Å", "energy_meV_per_magnetic_atom": 0.5}, {"order": "spins opposed in half of the Pu–Pu pairs at 3.99 Å, all at 5.64 Å and half at 11.20 Å", "energy_meV_per_magnetic_atom": 21}]}, "ground_state": {"method": "r²SCAN", "program": "dft", "energy_above_hull_meV_per_atom": 32}, "notes_on_the_results": {"notes": ["By their coarse meshes of k-points, the list's energies can be several meV off.", "Spins are opposed in all of the Pu–Pu pairs at 3.99 Å and in none at 5.64 Å. The spins form alternating (110) layers, 2.8 Å apart. The pairs that O bridges at over 140° are Pu–O–Pu at 5.64 Å (180°), all parallel.", "This is the lowest state found from 17 collinear starts. The list's distances and energies, per Pu, are from rougher runs with fewer k-points, on one structure close to the final one. With the two compared states relaxed and with the full k-points, this state lies 4.7 meV per Pu below parallel spins.", "The starting structure's symmetry leaves electrons in a partly filled degenerate level, so strains that split it were tried too, and led to this state. Parallel spins weren't found with the same distortion, so the small difference between the two may hold more than a coupling of the spins.", "Spin–orbit coupling, which the search of orders leaves out, splits an f shell's levels by itself, so the real crystal may gain nothing by distorting."]}}